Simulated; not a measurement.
{"series": "Metals at charge +2 in amorphous HfSiO₄", "what_changes": "the metal", "about": "These values are gathered from the members' own records, and the series may have further members that aren't given here. A pair of members is compared in the methods that have both. The methods disagree on it if two put it in opposite orders, each by more than any stated margin, and it's otherwise too close to tell if one is within that margin. Signs are counted likewise. A percentage is null where the mean size is within the margin. Agreement between methods doesn't show that they're right.", "quantities": [{"quantity": "the barrier to moving 10 Å from the lowest site, in eV", "methods_and_checks": ["Plane-wave PAW DFT, at Γ, as means over one to four periodic amorphous cells. The cells were quenched by a learned potential, or built by bond switching with an assumed chemistry and annealed by one, and then relaxed by DFT. r²SCAN found the structures. The other methods are single points at its lowest sites and its one or two highest tops, and may themselves prefer others. DD-PBE0 is PBE0 with 1/ε∞ of exact exchange. The guest is one added atom, and a charge is the whole cell's. The barriers missed their check, as singly charged ions' barriers in SiO₂ and As₂Se₃ were about a quarter too low, and most other films and charges are unchecked. Cells scatter by about 20%, and barriers over 2.8 eV are usually too high, as lower chains are missed."], "members": [{"member": "Be", "r²SCAN": 2.11, "r²SCAN+rVV10": 2.11, "PBEsol": 2.05, "HSE06": 2.16}, {"member": "Mg", "r²SCAN": 1.81, "r²SCAN+rVV10": 1.81, "HSE06": 1.78, "DD-PBE0": 1.79}, {"member": "Ca", "note": "Some have doubts on their state or path.", "r²SCAN": 2.36, "r²SCAN+rVV10": 2.37, "PBEsol": 2.11}, {"member": "V", "note": "Some have doubts on their state or path.", "HSE06": 1.92}, {"member": "Cr", "r²SCAN": 1.89, "r²SCAN+rVV10": 1.89, "PBEsol": 1.75, "HSE06": 1.9, "DD-PBE0": 1.93}, {"member": "Mn", "r²SCAN": 1.73, "r²SCAN+rVV10": 1.75, "PBEsol": 1.55, "HSE06": 1.7, "DD-PBE0": 1.73}, {"member": "Fe", "note": "Some have doubts on their state or path.", "r²SCAN": 1.84, "r²SCAN+rVV10": 1.82, "PBEsol": 1.67, "DD-PBE0": 1.93}, {"member": "Co", "r²SCAN": 1.72, "r²SCAN+rVV10": 1.73, "PBEsol": 1.68, "HSE06": 1.73, "DD-PBE0": 1.78}, {"member": "Zn", "r²SCAN": 1.84, "PBEsol": 1.67, "HSE06": 1.9}, {"member": "Ge", "r²SCAN": 2.33, "r²SCAN+rVV10": 2.32, "HSE06": 2.38, "DD-PBE0": 2.41}, {"member": "Sr", "note": "Some have doubts on their state or path.", "r²SCAN+rVV10": 3.21, "PBEsol": 2.9, "HSE06": 3.21}, {"member": "Mo", "r²SCAN+rVV10": 2.48, "PBEsol": 2.14, "HSE06": 2.48}, {"member": "Ru", "r²SCAN": 1.98, "r²SCAN+rVV10": 1.96, "PBEsol": 1.79, "HSE06": 2.09}, {"member": "Cd", "r²SCAN": 2.08, "r²SCAN+rVV10": 2.09, "PBEsol": 1.8, "HSE06": 2.02, "DD-PBE0": 2.05}, {"member": "Sn", "note": "Some have doubts on their state or path.", "r²SCAN": 2.86, "PBEsol": 2.65, "HSE06": 2.95, "DD-PBE0": 3.02}, {"member": "Ba", "note": "Some have doubts on their state or path.", "r²SCAN": 3.71, "r²SCAN+rVV10": 3.68, "PBEsol": 3.27, "HSE06": 3.68, "DD-PBE0": 3.7}, {"member": "W", "r²SCAN": 2.63, "r²SCAN+rVV10": 2.62, "PBEsol": 2.42, "HSE06": 2.68, "DD-PBE0": 2.72}, {"member": "Re", "r²SCAN": 2.72, "r²SCAN+rVV10": 2.67, "PBEsol": 2.39, "HSE06": 2.74}, {"member": "Pb", "note": "Some have doubts on their state or path.", "r²SCAN": 3.07, "r²SCAN+rVV10": 3.05, "PBEsol": 2.82, "HSE06": 3.15, "DD-PBE0": 3.21}]}]}